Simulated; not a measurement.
{"formula": "ZnInVF6", "space_group": "C2", "property": "lattice thermal conductivity", "of": {"temperature_K": 600}, "method": {"name": "the phonons' Boltzmann equation with three-phonon, four-phonon and isotope scattering but none by spins, and wave-like tunnelling between branches, on forces from r²SCAN+U", "program": "The DFT code, phono3py 4.13 and FourPhonon 1.3, with our own scripts for the force constants", "known_error": "In our tests near 300 K, some in PBEsol, crystals that were too anharmonic for this method or had imaginary modes came out at 0.3 to 4 times the measured value."}, "notes": ["The crystal is taken as perfectly ordered, and any mixing of its elements on one kind of site, as in a solid solution, would usually lower the conductivity, and greatly if their masses differ widely.", "The forces are those of the ferromagnetic state that was calculated, at 0 K. Heat that the spins carry is left out, and so is their scattering of phonons. That scattering would lower the lattice's part, above all where the spins are disordered. In our test at 300 K, MnF₂, MnO and MnTe, and NiO and Fe₂O₃ with a U, came out at 0.7 to 1.4 times their measured conductivities, but Cr₂O₃ at 3.4 times.", "An element's sites are numbered in the order in which the structure lists them.", "Wavevectors q are in the reciprocal axes of the conventional cell. After ≡ comes the shortest equivalent one.", "The remaining notes are on the crystal's structure and ground state.", "In our tests on five chlorides and bromides, the gap in r²SCAN with a U was up to 1.5 eV too narrow. We have tested no fluoride, whose gap may be several eV too narrow.", "r²SCAN+U can choose the wrong magnetic order, or give one to a crystal that really has none.", "With a U, an order of the d orbitals can distort a crystal far more than it really does."], "caution": "Some of these results are doubtful; see the notes after them.", "structure": {"cell": {"a": 5.393, "b": 9.181, "c": 5.9, "beta": 90.64}, "sites": [["Zn", "2a", 0, 0, 0], ["In", "2b", 0, 0.6768, 0.5], ["V", "2a", 0, 0.3373, 0], ["F", "4c", 0.1194, 0.1741, 0.1834], ["F", "4c", 0.182, 0.4732, 0.1853], ["F", "4c", 0.1958, 0.8531, 0.184]], "relaxed_in": "r²SCAN+U (U = 1 eV on V)", "starting_structure": "a calculated one from the Alexandria database"}, "values": {"conductivity_W_per_m_K": null}, "ground_state": {"method": "r²SCAN+U", "program": "dft", "energy_above_hull_meV_per_atom": 49, "magnetic_order": "ferromagnetic", "kind_of_order_is_decided_in_this_method": false}, "notes_on_the_results": {"notes": ["The conductivity isn't settled, since in displacements as large as thermal motion's at 600 K the cubic forces are 33.9% of the harmonic ones, and we trust force constants of the lattice at rest only up to 30%. The fitted force constants give no imaginary phonon.", "Its phonons' widths are on average 30.0% of their frequencies, counting none as over 100%, where we trust this perturbation theory only up to 8%. Without four-phonon scattering, whose calculated rates are unsure once they are so high, the mean width would be 14.3%. The solution itself came to 0.71 W/(m K), as a mean over directions. That and the figures below may be far off, and count as no values. In our tests, crystals that were too anharmonic mostly came out at 0.4 to 0.9 times their measured conductivities, but CuI at 4 times. The force constants were fitted to the forces in 158 randomly displaced supercells, with Born charges found by perturbation theory with PBEsol+U, on the crystal as relaxed in that, with a U of 2.4 eV on V.", "By direction, the solution came to 0.84 W/(m K) along a, 0.80 along b and 0.47 along c.", "The heat capacity is 2.46 MJ/(m³ K). In displacements as large as classical thermal motion's, the cubic forces are 34% of the harmonic ones. The strongest bonds set that figure, which says little of a loosely held atom. Over all the modes, most of which carry little heat, the phonons' widths are on average 30.0% of their frequencies, and would be 14.3% without four-phonon scattering. Four-phonon collisions make 41% of the scattering of those that carry the heat.", "Half of the heat is carried by phonons below 98 cm⁻¹, and nine tenths below 329, in a spectrum that reaches 563 and whose widest gap runs from 415 to 446. Half is carried by free paths of over 0.38 nm, in modes that hold 5.6% of the heat capacity. Half is carried by phonons that are faster than 1.7 km/s, and half by those that live longer than 0.19 ps. These medians follow whichever modes still carry the heat, so more scattering can raise them.", "By frequency, in steps of 50 cm⁻¹ from zero, the shares of the heat are 35, 16, 12, 20, 3, 3, 3, 1, 0 and 3%, with 4% above 500. By branch, counted from the lowest at each wavevector, the first 6 carry 11, 14, 9, 3, 4 and 8%, and the other 21 together 51%.", "These are the 8 modes with the largest shares of the heat on this mesh of 990 wavevectors, each with its number of equivalent wavevectors, its frequency, speed and lifetime, and their joint share: branch 2 at q = (1/11, 0, 0), ×2, 11 cm⁻¹, 1.9 km/s, 11 ps, 2.1%; branch 3 at q = (1/11, 0, 0), ×2, 24 cm⁻¹, 4.1 km/s, 1.5 ps, 1.4%; branch 1 at q = (0, 1/5, 1/9), ×4, 14 cm⁻¹, 2.0 km/s, 2.8 ps, 1.3%; branch 3 at q = (0, 1/5, 0), ×2, 31 cm⁻¹, 4.0 km/s, 1.0 ps, 1.2%; branch 2 at q = (1/11, 1/5, 0), ×4, 18 cm⁻¹, 1.9 km/s, 2.7 ps, 1.2%; branch 3 at q = (0, 1/5, 1/9), ×4, 34 cm⁻¹, 3.4 km/s, 0.84 ps, 1.1%; branch 3 at q = (0, 0, 1/9), ×2, 19 cm⁻¹, 2.9 km/s, 1.6 ps, 0.8%; branch 3 at q = (1/11, 1/5, 0), ×4, 38 cm⁻¹, 3.6 km/s, 0.52 ps, 0.8%. The modes nearest Γ also stand for the longer waves that the mesh misses, so their shares, and those of the lowest frequencies, depend on the mesh. The four-phonon rates are sampled at random, so the lifetime and share of a mode that is scattered mostly that way can be far off.", "It would be 24% higher without four-phonon scattering, the same with one isotope of each element, and the same by relaxation times. Tunnelling between modes gives 76% of it, or 0.54 W/(m K), which is left out of the shares of the heat above. In grains of 100 nm, whose walls scatter every phonon, it is 0.70 W/(m K), or 99% as much. That includes 0.54 W/(m K) of tunnelling, which was calculated again with the walls' scattering added to the modes' widths. Of the heat in those grains, tunnelling aside, half is carried below 101 cm⁻¹ and nine tenths below 330, and the lowest three branches carry 33%. With tunnelling, the conductivity within such a grain is 0.84 W/(m K) along a, 0.80 along b and 0.47 along c. Tunnelling isn't calculated again for the mean values without four-phonon scattering and with one isotope of each element, but is held at 0.54 W/(m K).", "By the fitted force constants, the lowest optical mode at Γ is 48 cm⁻¹, moving the atoms mostly along a, with 65% of its kinetic energy on In and 22% on F; and the lowest mode of the waves that double the cell, at the zone-boundary point q = (1, 0, 0) ≡ (0, 1, 0), is 29 cm⁻¹, with 76% of its kinetic energy on In and 21% on F (14% on F2). Under 40 cm⁻¹ the fit can be off by tens of cm⁻¹, and can hide a weak instability. A mode can be low because its atoms are heavy, so these shares needn't show which atom is held most loosely.", "At 600 K its phonons are strongly damped. Heat then also shifts their frequencies, which is left out, and can change the value by a third or more.", "In its harmonic spectrum, by frozen waves, a mode at Γ or on the zone's boundary is too soft, beside the calculation's noise, to be sure of its frequency or that it's real.", "The remaining notes are on the crystal's structure and ground state.", "The crystal's relaxation began in space group P312 with 9 atoms in the primitive cell, and didn't keep that symmetry.", "The magnetic order is undecided, since the lowest states are too close to rank with confidence.", "The gap depends on the order: in r²SCAN+U and on the same k-points, another state, with opposed spins and no net moment, has a gap that is 0.13 eV wider."]}, "run_times": {"this_property": ["Drawing of randomly displaced supercells: 1 s on 4 vCPUs (AMD EPYC).", "r²SCAN+U single point, 158 runs (spin-polarised): from 15 s (36 atoms, 2×2×2 k-mesh) to 2.5 min (45 atoms, 20 k-points) on 16 vCPUs, summing to 1.9 h.", "r²SCAN+U single point, 4 runs (27 atoms, spin-polarised): from 42 s (2×2×2 k-mesh) to 48 s (9 k-points) on 4 vCPUs (AMD EPYC), summing to 3.0 min.", "PBEsol+U single point, 4 runs (9 atoms, spin-polarised): from 8 s (32 k-points, light settings) to 15 s (60 k-points) on 4 vCPUs (AMD EPYC), summing to 43 s.", "PBEsol+U search for the lowest filling of the orbitals, 2 runs (9 atoms, 3×3×3 k-mesh, spin-polarised, light settings): 8 to 23 s each on 4 vCPUs (AMD EPYC).", "PBEsol+U relaxation (9 atoms, 60 k-points, spin-polarised, 8 steps): 43 s on 4 vCPUs (AMD EPYC).", "PBEsol+U relaxation (9 atoms, 256 k-points, spin-polarised, 2 steps): 17 s on 16 vCPUs (AMD EPYC).", "PBEsol+U single point with band energies (9 atoms, 256 k-points, bands at 136 k-points, spin-polarised): 17 s on 16 vCPUs (AMD EPYC).", "PBEsol+U single point with band energies, 2 runs (9 atoms, 256 k-points, spin-polarised): 32 s (bands at 35 k-points) and 37 s (bands at 46 k-points) on 4 vCPUs (AMD EPYC).", "PBEsol+U DFPT permittivity and Born charges with their ground state (9 atoms, 5×5×5 k-mesh, 6×6×6 k-mesh for the field's response in a reduced basis, 8×8×8 k-mesh for the sum of the electric susceptibility, spin-polarised): 2.2 min on 16 vCPUs (AMD EPYC).", "phono3py and FourPhonon, phonon Boltzmann transport with three-phonon scattering and randomly sampled four-phonon processes, after a fit of force constants to given forces (9 atoms, 990 three-phonon q-points): 7.1 min on 16 vCPUs (AMD EPYC).", "Together these used 33 vCPU-hours."]}}